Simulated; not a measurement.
{"series": "Wet etching of GeH₂(SiH₃)–OH, with 3 further water molecules", "what_changes": "the etchant", "about": "These values are gathered from the members' own records, and the series may have further members that aren't given here. A pair of members is compared in the methods that have both. The methods disagree on it if two put it in opposite orders, each by more than any stated margin, and it's otherwise too close to tell if one is within that margin. Signs are counted likewise. A percentage is null where the mean size is within the margin. Agreement between methods doesn't show that they're right.", "quantities": [{"quantity": "the free-energy barrier at 25 °C, in kJ/mol, as the largest rise from the separate reactants, their complex or an intermediate", "methods_and_checks": ["Each cluster is a free molecule, whose name gives the bond that breaks after a dash, or as atoms 1 and 2 of its SMILES, and one step's rate isn't a film's etch rate. The functionals' values are def2-TZVPD single points by PySCF 2.15.1, in SMD water unless another continuum is named, on B3LYP-D4's structures, which a learned potential proposed, and with B3LYP-D4's vibrations. Any CCSD(T) is Psi4 1.11's DLPNO, with MP2's correction to the basis limit and ωB97M-V's solvation. The separate reactants are the cluster alone, and the etchant with its waters, each at 1 mol/L but for water, which is pure. Every method's barrier is along the path whose top is the lowest found by ωB97M-V, though it may start from a minimum beside that path, and every method's highest free energy is on that same path, which needn't be the lowest by the other methods. These calculations missed their check against measurements. ωB97M-V's barriers are 13 kJ/mol (17%) off on average for molecules in water, and order 49 of 53 clearly different pairs rightly, but its differences are about as far off as the measured ones are large. Against films' etch rates it's 27 kJ/mol (30%) off for Si, Ge and their compounds, and 44 (54%) too low for metals' oxides. It orders only 24 of 35 clear pairs of films rightly, and wrongly makes nitride faster than silica in dilute HF, and Ge slower than Si in H₂O₂.", {"for": ["OH⁻", "H₃O⁺ (hydrolysis)"], "about": "Water's own path also runs in such a bath, so a barrier above water's doesn't mean that this etchant slows the step."}, {"for": ["HF with H₃O⁺", "HCl"], "about": "The etchant's parts start together, and the cost of bringing them together from a dilute bath is left out."}], "members": [{"member": "water", "note": "Associative.", "ωB97M-V": 104.3, "PBE0-D3(BJ)": 98.5, "r²SCAN-D4": 90.7, "LC-ωPBE-D3(BJ)": 104.0, "CCSD(T)": 118.9, "ωB97M-V in C-PCM": 107.6}, {"member": "OH⁻", "note": "Associative.", "ωB97M-V": 39.2, "PBE0-D3(BJ)": 40.8, "r²SCAN-D4": 32.7, "LC-ωPBE-D3(BJ)": 43.9, "CCSD(T)": 49.2, "ωB97M-V in C-PCM": 35.6}, {"member": "H₃O⁺ (hydrolysis)", "note": "Associative.", "ωB97M-V": 32.3, "PBE0-D3(BJ)": 31.4, "r²SCAN-D4": 31.7, "LC-ωPBE-D3(BJ)": 32.7, "CCSD(T)": 38.1, "ωB97M-V in C-PCM": 32.3}, {"member": "HF", "note": "Associative.", "ωB97M-V": 61.6, "PBE0-D3(BJ)": 58.7, "r²SCAN-D4": 48.7, "LC-ωPBE-D3(BJ)": 59.9, "CCSD(T)": 81.9, "ωB97M-V in C-PCM": 67.7}, {"member": "F⁻", "note": "Associative. Its record lists a doubt.", "ωB97M-V": 86.5, "PBE0-D3(BJ)": 84.7, "r²SCAN-D4": 81.2, "LC-ωPBE-D3(BJ)": 89.5, "CCSD(T)": 92.8, "ωB97M-V in C-PCM": 89.1}, {"member": "HF₂⁻", "note": "Associative.", "ωB97M-V": 60.0, "PBE0-D3(BJ)": 56.6, "r²SCAN-D4": 52.5, "LC-ωPBE-D3(BJ)": 62.3, "CCSD(T)": 78.0, "ωB97M-V in C-PCM": 64.7}, {"member": "HF with H₃O⁺", "note": "Associative. Its zero leaves out the coming together of HF and H₃O⁺ from a dilute bath, whose free energy is +21 kJ/mol by ωB97M-V at 1 mol/L, from three waters round each. Its record lists a doubt.", "PBE0-D3(BJ)": 30.0, "r²SCAN-D4": 34.9, "LC-ωPBE-D3(BJ)": 28.3, "ωB97M-V in C-PCM": 28.6}, {"member": "H₃PO₄", "note": "Associative.", "ωB97M-V": 46.4, "PBE0-D3(BJ)": 44.8, "r²SCAN-D4": 42.0, "LC-ωPBE-D3(BJ)": 45.0, "ωB97M-V in C-PCM": 50.8}, {"member": "HCl", "note": "Associative. Its zero leaves out the coming together of Cl⁻ and H₃O⁺ from a dilute bath, whose free energy is +22 kJ/mol by ωB97M-V at 1 mol/L, from three waters round each.", "ωB97M-V": 23.6, "PBE0-D3(BJ)": 24.1, "r²SCAN-D4": 23.1, "LC-ωPBE-D3(BJ)": 23.5, "CCSD(T)": 30.7, "ωB97M-V in C-PCM": 22.1}, {"member": "H₂O₂, keeping its O–O bond", "note": "Associative.", "ωB97M-V": 93.6, "PBE0-D3(BJ)": 85.0, "r²SCAN-D4": 70.9, "LC-ωPBE-D3(BJ)": 93.1, "ωB97M-V in C-PCM": 96.3}]}, {"quantity": "the path's highest free energy above the separate reactants at 25 °C, in kJ/mol", "methods_and_checks": ["Each cluster is a free molecule, whose name gives the bond that breaks after a dash, or as atoms 1 and 2 of its SMILES, and one step's rate isn't a film's etch rate. The functionals' values are def2-TZVPD single points by PySCF 2.15.1, in SMD water unless another continuum is named, on B3LYP-D4's structures, which a learned potential proposed, and with B3LYP-D4's vibrations. Any CCSD(T) is Psi4 1.11's DLPNO, with MP2's correction to the basis limit and ωB97M-V's solvation. The separate reactants are the cluster alone, and the etchant with its waters, each at 1 mol/L but for water, which is pure. Every method's barrier is along the path whose top is the lowest found by ωB97M-V, though it may start from a minimum beside that path, and every method's highest free energy is on that same path, which needn't be the lowest by the other methods. These calculations missed their check against measurements. ωB97M-V's barriers are 13 kJ/mol (17%) off on average for molecules in water, and order 49 of 53 clearly different pairs rightly, but its differences are about as far off as the measured ones are large. Against films' etch rates it's 27 kJ/mol (30%) off for Si, Ge and their compounds, and 44 (54%) too low for metals' oxides. It orders only 24 of 35 clear pairs of films rightly, and wrongly makes nitride faster than silica in dilute HF, and Ge slower than Si in H₂O₂.", {"for": ["OH⁻", "H₃O⁺ (hydrolysis)"], "about": "Water's own path also runs in such a bath, so a barrier above water's doesn't mean that this etchant slows the step."}, {"for": ["HF with H₃O⁺", "HCl"], "about": "The etchant's parts start together, and the cost of bringing them together from a dilute bath is left out."}], "members": [{"member": "water", "ωB97M-V": 104.3, "PBE0-D3(BJ)": 98.5, "r²SCAN-D4": 90.7, "LC-ωPBE-D3(BJ)": 104.0, "CCSD(T)": 118.9, "ωB97M-V in C-PCM": 107.6}, {"member": "OH⁻", "ωB97M-V": 39.2, "PBE0-D3(BJ)": 40.8, "r²SCAN-D4": 32.7, "LC-ωPBE-D3(BJ)": 43.9, "CCSD(T)": 49.2, "ωB97M-V in C-PCM": 35.6}, {"member": "H₃O⁺ (hydrolysis)", "ωB97M-V": 32.3, "PBE0-D3(BJ)": 31.4, "r²SCAN-D4": 31.7, "LC-ωPBE-D3(BJ)": 32.7, "CCSD(T)": 38.1, "ωB97M-V in C-PCM": 32.3}, {"member": "HF", "ωB97M-V": 61.6, "PBE0-D3(BJ)": 58.7, "r²SCAN-D4": 48.7, "LC-ωPBE-D3(BJ)": 59.9, "CCSD(T)": 81.9, "ωB97M-V in C-PCM": 67.7}, {"member": "F⁻", "ωB97M-V": 86.5, "PBE0-D3(BJ)": 84.7, "r²SCAN-D4": 81.2, "LC-ωPBE-D3(BJ)": 89.5, "CCSD(T)": 92.8, "ωB97M-V in C-PCM": 89.1}, {"member": "HF₂⁻", "ωB97M-V": 60.0, "PBE0-D3(BJ)": 56.6, "r²SCAN-D4": 52.5, "LC-ωPBE-D3(BJ)": 62.3, "CCSD(T)": 78.0, "ωB97M-V in C-PCM": 64.7}, {"member": "HF with H₃O⁺", "PBE0-D3(BJ)": 30.0, "r²SCAN-D4": 34.9, "LC-ωPBE-D3(BJ)": 28.3, "ωB97M-V in C-PCM": 28.6}, {"member": "H₃PO₄", "ωB97M-V": 46.4, "PBE0-D3(BJ)": 44.8, "r²SCAN-D4": 42.0, "LC-ωPBE-D3(BJ)": 45.0, "ωB97M-V in C-PCM": 50.8}, {"member": "HCl", "ωB97M-V": 23.6, "PBE0-D3(BJ)": 24.1, "r²SCAN-D4": 23.1, "LC-ωPBE-D3(BJ)": 23.5, "CCSD(T)": 30.7, "ωB97M-V in C-PCM": 22.1}, {"member": "H₂O₂, keeping its O–O bond", "ωB97M-V": 93.6, "PBE0-D3(BJ)": 85.0, "r²SCAN-D4": 70.9, "LC-ωPBE-D3(BJ)": 93.1, "ωB97M-V in C-PCM": 96.3}]}, {"quantity": "the free energy of the whole reaction with the neutral reagent, between separate molecules with no explicit water at 25 °C, in kJ/mol", "methods_and_checks": ["Each cluster is a free molecule, whose name gives the bond that breaks after a dash, or as atoms 1 and 2 of its SMILES, and one step's rate isn't a film's etch rate. The functionals' values are def2-TZVPD single points by PySCF 2.15.1, in SMD water unless another continuum is named, on B3LYP-D4's structures, which a learned potential proposed, and with B3LYP-D4's vibrations. Any CCSD(T) is Psi4 1.11's DLPNO, with MP2's correction to the basis limit and ωB97M-V's solvation. The separate reactants are the cluster alone, and the etchant with its waters, each at 1 mol/L but for water, which is pure.", "Against eight measured equilibria, ωB97M-V's net reactions are 28 kJ/mol (109%) too favourable for the four in which HF replaces a borate's OH, and 6 (47%) off on average for the rest.", {"for": ["HF"], "about": "Against the NBS tables (Wagman et al., J. Phys. Chem. Ref. Data 11, Suppl. 2, 1982), ωB97M-V in SMD hydrates a lone HF 14 kJ/mol (43%) too weakly, and a water 4 kJ/mol (16%) too strongly, which by itself makes the side with HF too high."}], "members": [{"member": "HF", "ωB97M-V": -31.4, "PBE0-D3(BJ)": -29.1, "r²SCAN-D4": -32.0, "LC-ωPBE-D3(BJ)": -30.8, "CCSD(T)": -27.0, "ωB97M-V in C-PCM": -28.4}, {"member": "H₃PO₄", "ωB97M-V": -13.9, "PBE0-D3(BJ)": -12.8, "r²SCAN-D4": -10.4, "LC-ωPBE-D3(BJ)": -15.5, "CCSD(T)": -14.5, "ωB97M-V in C-PCM": -11.0}, {"member": "HCl", "ωB97M-V": -53.7, "PBE0-D3(BJ)": -58.0, "r²SCAN-D4": -52.8, "LC-ωPBE-D3(BJ)": -52.1, "CCSD(T)": -54.7, "ωB97M-V in C-PCM": -48.6}, {"member": "H₂O₂, keeping its O–O bond", "ωB97M-V": 5.9, "PBE0-D3(BJ)": 7.1, "r²SCAN-D4": 3.2, "LC-ωPBE-D3(BJ)": 8.2, "CCSD(T)": 3.7, "ωB97M-V in C-PCM": 5.8}], "agreement": {"margin": 4.0, "all methods": {"on_each_member's_sign": {"agree": 3, "disagree": 0, "too_close_to_tell": 1}, "on_each_pair's_order": {"agree": 6, "disagree": 0}}, "PBE0-D3(BJ) against ωB97M-V": {"on_each_member's_sign": {"agree": 4, "disagree": 0}, "on_each_pair's_order": {"agree": 6, "disagree": 0}, "mean_difference": 0.075, "mean_absolute_difference_as_percent_of_the_mean_size": 8.5, "mean_absolute_difference_in_changes_between_members_as_percent_of_their_mean_size": 10.1}, "r²SCAN-D4 against ωB97M-V": {"on_each_member's_sign": {"agree": 3, "disagree": 0, "too_close_to_tell": 1}, "on_each_pair's_order": {"agree": 6, "disagree": 0}, "mean_difference": 0.275, "mean_absolute_difference_as_percent_of_the_mean_size": 7.3, "mean_absolute_difference_in_changes_between_members_as_percent_of_their_mean_size": 10.2}, "LC-ωPBE-D3(BJ) against ωB97M-V": {"on_each_member's_sign": {"agree": 4, "disagree": 0}, "on_each_pair's_order": {"agree": 6, "disagree": 0}, "mean_difference": 0.725, "mean_absolute_difference_as_percent_of_the_mean_size": 5.8, "mean_absolute_difference_in_changes_between_members_as_percent_of_their_mean_size": 6.5}, "CCSD(T) against ωB97M-V": {"on_each_member's_sign": {"agree": 3, "disagree": 0, "too_close_to_tell": 1}, "on_each_pair's_order": {"agree": 6, "disagree": 0}, "mean_difference": 0.15, "mean_absolute_difference_as_percent_of_the_mean_size": 7.8, "mean_absolute_difference_in_changes_between_members_as_percent_of_their_mean_size": 10.3}, "ωB97M-V in C-PCM against ωB97M-V": {"on_each_member's_sign": {"agree": 4, "disagree": 0}, "on_each_pair's_order": {"agree": 6, "disagree": 0}, "mean_difference": 2.73, "mean_absolute_difference_as_percent_of_the_mean_size": 10.6, "mean_absolute_difference_in_changes_between_members_as_percent_of_their_mean_size": 8.0}}}]}